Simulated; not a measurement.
{"formula": "C9H10NO12Tb", "space_group": "P-1", "property": "relaxed structure and formation energy", "method": {"name": "r²SCAN+rVV10", "program": "our DFT code", "known_error": "On molecular and organic crystals with hydrogen in our tests, none with a Hubbard U, it put 14 formation energies 0.1 eV per atom below their measured enthalpies, and made volumes 5% too small, on average. Its competing phases and elements may have used any of our builds. Put on one zero, their energies agreed within 0.13 meV per atom in nine of ten, but about one magnetic run in fifty ended in another state."}, "notes": ["The hull is built from a list of measured and predicted phases of these elements, in the same method. Most of those were relaxed by a learned potential and then loosely by DFT, which in a few left the potential's cell as it was.", "The formation energy leaves out zero-point energy, which matters with so much hydrogen.", "An organic compound can lie far above the hull and still keep, since its bonds change only over high barriers.", "The groups are judged by their atoms' distances, and leave out bonds to metals.", "A label such as H1 counts that element's sites, in the structure's order.", "Our list of phases has no other structure of this formula, so none was compared.", "Tb is calculated as trivalent, with its 4f electrons held in the core, so their moment and levels are left out. Its PAW file is pslibrary's, regenerated with an added f projector that was set by agreement with VASP.", "Holding 4f in the core leaves false steps in formation energy from one lanthanide to the next. In our tests against measurement, and relative to La₂O₃, the sesquioxides in plain r²SCAN are bound too weakly by 0.4 eV for each Pr, 0.25 for Nd and 0.1 for Sm, and too strongly by up to 0.1 for Tb to Er and 0.2 for Tm. Gd's and Lu's, with 4f in the valence, are 0.15 and 0.2 too weak on that scale. The steps are smaller in alloys. The energy above the hull mostly cancels these steps. A frozen 4f shell overstates the lanthanides' contraction. In our r²SCAN tests against measured cells, insulators' volumes were typically 2% too large with Pr or Nd and 1 to 2% too small with Dy to Tm, against 0.5% too large with Y, La or Lu. Tb's filled 4f level can really lie above the anions' bands, and narrow the gap greatly. Tb₂O₃'s measured optical gap is 3.8 eV (quoted by Gillen et al., arXiv:1208.0503), while in our test HSE06 gave 5.1 with Tb's 4f shell frozen.", "The gap in r²SCAN+rVV10 is usually too narrow, unless a real 4f level lies inside it."], "structure": {"cell": {"a": 8.632, "b": 8.814, "c": 9.268, "alpha": 77.37, "beta": 81.16, "gamma": 70.31}, "sites": [["N", "2i", 0.0669, 0.2296, 0.4582], ["H", "2i", 0.2028, 0.6148, 0.0032], ["H", "2i", 0.178, 0.9822, 0.9205], ["H", "2i", 0.2205, 1.0382, 0.0574], ["H", "2i", 0.2439, 0.4666, 0.8322], ["H", "2i", 0.372, 0.6745, 0.3458], ["H", "2i", 0.407, 0.3254, 0.0095], ["H", "2i", 0.3572, 0.5771, 0.8141], ["H", "2i", 0.401, 0.0713, 0.8387], ["H", "2i", 0.4326, 0.1671, 0.6793], ["H", "2i", 0.4431, 0.8433, 0.9626], ["Tb", "2i", 0.354, 0.165, 0.3301], ["C", "2i", 0.009, 0.1154, 0.2699], ["C", "2i", 0.0313, 0.299, 0.5776], ["C", "2i", 0.049, 0.8053, 0.595], ["C", "2i", 0.1254, 0.6658, 0.3467], ["C", "2i", 0.1663, 0.5844, 0.2139], ["C", "2i", 0.1714, 0.3354, 0.6248], ["C", "2i", 0.2102, 0.7712, 0.5285], ["C", "2i", 0.2482, 0.7011, 0.4014], ["C", "2i", 0.3431, 0.8086, 0.587], ["O", "2i", 0.0898, 0.927, 0.7821], ["O", "2i", 0.1427, 0.4014, 0.7354], ["O", "2i", 0.1552, 0.6824, 0.0873], ["O", "2i", 0.1601, 0.0985, 0.2234], ["O", "2i", 0.219, 0.4344, 0.2286], ["O", "2i", 0.2652, 1.0016, 0.962], ["O", "2i", 0.3023, 0.51, 0.8897], ["O", "2i", 0.3085, 0.2931, 0.5464], ["O", "2i", 0.3729, 0.9412, 0.5316], ["O", "2i", 0.4326, 0.7027, 0.6797], ["O", "2i", 0.4473, 0.2213, 0.0769], ["O", "2i", 0.4885, 0.0799, 0.7574]], "relaxed_in": "r²SCAN+rVV10", "before_relaxation": {"source": "a measured one from the Crystallography Open Database", "space_group": "P-1", "cell": {"a": 8.69, "b": 8.933, "c": 9.369, "alpha": 77.65, "beta": 80.88, "gamma": 71.04}, "sites": [["N", "2i", 0.0696, 0.2274, 0.4582], ["H", "2i", 0.0637, 0.6886, 0.066], ["H", "2i", 0.1873, 0.9802, 0.9281], ["H", "2i", 0.253, 0.9791, 0.0609], ["H", "2i", 0.3316, 0.5712, 0.8158], ["H", "2i", 0.3542, 0.6734, 0.3587], ["H", "2i", 0.3777, 0.2692, 0.0156], ["H", "2i", 0.3943, 0.4906, 0.9557], ["H", "2i", 0.4043, 0.0845, 0.8228], ["H", "2i", 0.4371, 0.1364, 0.6664], ["H", "2i", 0.4639, 0.8416, 0.9493], ["Tb", "2i", 0.3544, 0.1649, 0.3321], ["C", "2i", 0.0117, 0.1136, 0.2714], ["C", "2i", 0.0308, 0.2988, 0.5758], ["C", "2i", 0.0459, 0.8081, 0.5945], ["C", "2i", 0.1244, 0.6639, 0.352], ["C", "2i", 0.1683, 0.5804, 0.2213], ["C", "2i", 0.1712, 0.3367, 0.6227], ["C", "2i", 0.2066, 0.7744, 0.5297], ["C", "2i", 0.2458, 0.6994, 0.4054], ["C", "2i", 0.3397, 0.8131, 0.5858], ["O", "2i", 0.0843, 0.9293, 0.7806], ["O", "2i", 0.1429, 0.4067, 0.7271], ["O", "2i", 0.1543, 0.6763, 0.0951], ["O", "2i", 0.1632, 0.0974, 0.2268], ["O", "2i", 0.2239, 0.4339, 0.2344], ["O", "2i", 0.2648, 0.992, 0.9654], ["O", "2i", 0.2967, 0.5133, 0.8899], ["O", "2i", 0.3103, 0.2886, 0.5463], ["O", "2i", 0.3707, 0.9417, 0.528], ["O", "2i", 0.4254, 0.7109, 0.6791], ["O", "2i", 0.4468, 0.2242, 0.0783], ["O", "2i", 0.4852, 0.0743, 0.7574]]}}, "values": {"formation_energy_eV_per_atom": -1.086, "energy_above_hull_meV_per_atom": 101, "band_gap_eV": 3.49, "gap_is_direct": true, "least_direct_gap_eV": 3.49, "density_g_per_cm3": 2.49, "volume_Å3_per_atom": 9.78, "magnetic_order_without_4f_moments": "none", "covalent_groups_of_non_metals_per_formula_unit": {"C9H2NO8": 1, "H2O": 4}, "dimensions_of_bonding": 2, "is_polar": false, "nearest_neighbours_Å": {"H–O": 0.97, "H–C": 1.09, "C–O": 1.23, "N–C": 1.33, "C–C": 1.39, "Tb–O": 2.32}, "neighbours": {"N": "2 C at 1.33 Å (120° apart) and 1 Tb at 2.51 Å", "H1, H3, H4, H7, H8, H9 and H10": "1 O at 0.98 to 1.03 Å, facing 1 O at 1.52 to 1.70 Å (O–H···O 157 to 178°)", "H2 and H6": "1 O at 0.97 to 0.98 Å, facing 1 O at 1.80 to 1.81 Å (O–H···O 155 to 171°)", "H5": "1 C at 1.09 Å", "Tb": "8 O at 2.32 to 2.64 Å and 1 N at 2.51 Å", "C1, C5, C6 and C9": "2 O at 1.23 to 1.29 Å (121 to 128° apart) and 1 C at 1.49 to 1.50 Å", "C2 and C3": "1 N at 1.33 Å and 2 C at 1.39 to 1.50 Å", "C4 and C7": "3 C at 1.39 to 1.50 Å", "C8": "1 H at 1.09 Å and 2 C at 1.39 Å (C–C–C 119°)", "O1 and O2": "1 C at 1.23 to 1.24 Å", "O3": "1 H at 1.03 Å and 1 C at 1.29 Å", "O4, O5, O8 and O10": "1 C at 1.23 to 1.28 Å and 1 Tb at 2.32 to 2.47 Å", "O6 and O7": "2 H at 0.97 to 0.99 Å (105 to 108° apart)", "O9": "1 C at 1.26 Å and 2 Tb at 2.38 and 2.64 Å", "O11 and O12": "2 H at 0.98 to 0.99 Å (105 to 110° apart) and 1 Tb at 2.36 to 2.37 Å"}, "shortest_distances_of_other_pairs_Å": {"Tb–C": 2.93}, "lowest_mixture_of_other_formulas": [{"formula": "NH4HCO3", "space_group": "Pccn", "share_of_atoms": 0.303, "formation_energy_eV_per_atom": -0.965, "structure_is_from": "the Materials Project"}, {"formula": "H2O", "space_group": "R-3", "share_of_atoms": 0.227, "formation_energy_eV_per_atom": -1.067, "structure_is_from": "the Materials Project"}, {"formula": "Tb2(CO3)3", "space_group": "I2_13", "share_of_atoms": 0.212, "formation_energy_eV_per_atom": -2.482, "structure_is_by_analogy": true}, {"formula": "C", "share_of_atoms": 0.167}, {"formula": "CO2", "space_group": "Pa-3", "share_of_atoms": 0.091, "formation_energy_eV_per_atom": -1.384, "structure_is_from": "the Materials Project"}], "energy_above_that_mixture_meV_per_atom": 101}, "measured": ["The calculation began from the structure of COD 7210477 (Yang et al., CrystEngComm, 2011, doi:10.1039/c0ce00397b)."], "notes_on_the_results": {"notes": ["DFT reaches this structure both by itself and after a learned potential has taken the relaxation's first steps. No distortion of lower symmetry was looked for, except any that an order of spins or orbitals brings, so the crystal may be unstable against one.", "Through its 1 N and 8 O, Tb shares an edge with 1 Tb. That count leaves out C.", "The strongest bonds, judged by their lengths, form layers and separate H₂O groups, and the shortest contact between those is H–O at 1.52 Å. Between atoms other than H it is O–O at 2.55 Å.", "The formation energy is relative to N₂ molecules, H₂ molecules, hcp Tb (taken without spin, though weak 5d moments would lower that metal by about 20 meV per atom in r²SCAN with 4f frozen), graphite and O₂ molecules.", "No moments survive from a start with parallel spins.", "The band gap is direct, at the zone-boundary point k = (0, 0.5, 0.5). The conduction bands are as low at the zone-boundary point k = (0, 0.5, 0), to within 0.01 eV. Here k is in the reciprocal axes of the conventional cell."]}, "run_times": {"relaxation_and_ground_state": ["The learned potential PET-OMat, first guess at the structure, which DFT may not use (66 atoms): 37 s on 4 vCPUs (AMD EPYC).", "Our DFT code, r²SCAN+rVV10 single point, 2 runs (66 atoms, 18 k-points, spin-polarised): 20 to 23 s each on 16 vCPUs (AMD EPYC).", "Our DFT code, r²SCAN+rVV10 relaxation, 4 runs (66 atoms): from 25 s (12 k-points, 6 steps) to 46 s (18 k-points, 12 steps) on 16 vCPUs (AMD EPYC), summing to 2.5 min.", "Our DFT code, r²SCAN+rVV10 single point with band energies, 2 runs (66 atoms, 18 k-points): 30 s (bands at 69 k-points) and 33 s (bands at 77 k-points) on 16 vCPUs (AMD EPYC).", "Together these used 70 vCPU-minutes."]}}